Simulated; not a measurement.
{"formula": "Ba2PbO4", "space_group": "I4/mmm", "property": "relaxed structure and formation energy", "method": {"name": "r²SCAN", "program": "dft", "known_error": "On oxides and halides in our tests, it missed measured formation enthalpies by 0.07 eV per atom and volumes by 1% on average. Its competing phases and elements may have used any of our builds. Put on one zero, their energies agreed within 0.13 meV per atom in nine of ten, but about one magnetic run in fifty ended in another state."}, "notes": ["The values with spin–orbit coupling rest on a further run, with no atom moved. All the others leave it out. In our tests on four compounds of Pb, formation energies lay 0.12 eV per atom below measured enthalpies on average without the coupling, and 0.03 below with it.", "The hull is built from a list of measured and predicted phases of these elements, in the same method. Most of those were relaxed by a learned potential and then loosely by DFT, which in a few left the potential's cell as it was.", "Without spin–orbit coupling, which lowers free atoms of Tl, Pb, Bi and Po, the cohesive energy is too high.", "A label such as O1 counts that element's sites, in the structure's order.", "The formation energy is relative to bcc Ba, fcc Pb and O₂ molecules.", "The gap in r²SCAN is typically 20 to 30% too narrow, by our tests."], "caution": "Some of these results are doubtful; see the notes after them.", "values": {"formation_energy_eV_per_atom": -2.217, "energy_above_hull_meV_per_atom": 0, "cohesive_energy_eV_per_atom": 4.82, "band_gap_eV": 1.75, "gap_is_direct": false, "least_direct_gap_eV": 2.24, "density_g_per_cm3": 7.29, "volume_Å3_per_atom": 17.76, "magnetic_order": "none", "formation_energy_with_spin_orbit_eV_per_atom": -2.183, "band_gap_with_spin_orbit_eV": 1.75, "least_direct_gap_with_spin_orbit_eV": 2.25, "dimensions_of_bonding": 3, "is_polar": false, "nearest_neighbours_Å": {"Pb–O": 2.16, "Ba–O": 2.56}, "neighbours": {"Ba": "9 O (1 at 2.56, 4 at 2.89 and 4 at 3.07 Å)", "Pb": "6 O at 2.16 Å [PbO₆ octahedron]", "O1": "2 Pb at 2.16 Å (180° apart) and 4 Ba at 2.89 Å", "O2": "1 Pb at 2.16 Å and 5 Ba (1 at 2.56 and 4 at 3.07 Å)"}, "shortest_distances_of_other_pairs_Å": {"Ba–Pb": 3.61, "Ba–Ba": 3.84}, "lowest_mixture_of_other_formulas": [{"formula": "Ba3Pb2O7", "space_group": "Cmcm", "share_of_atoms": 0.686, "formation_energy_eV_per_atom": -2.093, "structure_is_by_analogy": true}, {"formula": "Ba4PbO6", "space_group": "R-3c", "share_of_atoms": 0.314, "formation_energy_eV_per_atom": -2.413, "structure_is_from": "Alexandria"}], "energy_above_that_mixture_meV_per_atom": -23}, "measured": ["Measured at an unlisted temperature: a = 4.296 Å and c = 13.229 Å (Acta Crystallographica C 47, 2519, 1991; COD 2020363). The relaxed volume is 1.8% larger. In the measured cell, the relaxed fractional coordinates put every atom within 0.01 Å of its measured place.", "The measured optical gap is 1.45 eV, from a Tauc plot, at an unstated temperature, by diffuse reflectance, on a powder, taken here to be of the form with space group I4/mmm (Xiong et al., arXiv:2102.01154, 2021).", "Measured: band gap 1.7 eV (tetragonal, powder).", "Measured: density 7.34 g/cm³ (tetragonal).", "Measured: volume 17.44 Å³/atom (diffraction).", "Measured: volume 17.53 Å³/atom (diffraction)."], "structure": {"cell": {"a": 4.328, "c": 13.273}, "sites": [["Ba", "4e", 0, 0, 0.3555], ["Pb", "2a", 0, 0, 0], ["O", "4c", 0, 0.5, 0], ["O", "4e", 0, 0, 0.1625]], "relaxed_in": "r²SCAN", "before_relaxation": {"source": "a measured one from the Crystallography Open Database", "space_group": "I4/mmm", "cell": {"a": 4.296, "c": 13.229}, "sites": [["Ba", "4e", 0, 0, 0.3554], ["Pb", "2a", 0, 0, 0], ["O", "4c", 0, 0.5, 0], ["O", "4e", 0, 0, 0.1619]]}}, "notes_on_the_results": {"notes": ["A learned potential took the relaxation's first steps, and DFT finished it. Its relaxation looked for no distortion of lower symmetry, except any that an order of spins or orbitals brings. A separate calculation of its harmonic phonons, in the same method, gave an imaginary mode. That may mean that the crystal would distort at 0 K. These values are for the structure as given.", "Through its 9 O, Ba shares faces with 5 Ba and 4 Pb, edges with 4 Ba, and corners with 8 Ba and 1 Pb. Through its 6 O, Pb shares faces with 8 Ba, and corners with 2 Ba and 4 Pb (Pb–O–Pb 180°).", "Learned potentials relaxed some other structures of this formula and put them higher, and DFT didn't calculate them, so one may still be lower. The nearest are in space groups Pbam and Pnma, and are estimated to lie about 55 and 130 meV per atom higher.", "The relaxed crystal is itself among the listed phases, one from the Materials Project, and the Materials Project or the COD lists a sample in its space group.", "No moments survive from a start with parallel spins.", "The band gap is indirect, from the zone-boundary point k = (0.5, 0.5, 0) to Γ. The least direct gap lies at Γ. Here k is in the reciprocal axes of the conventional cell."]}, "run_times": {"relaxation_and_ground_state": ["r²SCAN single point, 3 runs (7 atoms): from 5 s (75 k-points) to 9 s (72 k-points, spin-polarised) on 4 vCPUs (AMD EPYC), summing to 22 s.", "r²SCAN relaxation (7 atoms, 72 k-points, 6 steps): 9 s on 4 vCPUs (AMD EPYC).", "r²SCAN single point with band energies, 2 runs (7 atoms, 72 k-points): 7 s (bands at 17 k-points) and 8 s (bands at 54 k-points) on 4 vCPUs (AMD EPYC).", "r²SCAN+SOC single point with band energies (7 atoms, 75 k-points, bands at 9 k-points): 10 s on 4 vCPUs (AMD EPYC).", "Together these used 3.7 vCPU-minutes."]}}